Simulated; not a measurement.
{"material": "amorphous SiO₂/largely crystalline HfO₂ with an oxide layer of 75% Ba and 25% Y", "family": "dipole layers between amorphous silica and largely crystalline hafnia", "design": {"dopant": "Ba", "codopant": "Y", "share": 25}, "added_cations_1e14_per_cm2": {"Ba": 5.44, "Y": 1.81}, "method": "Learned potentials made this structure. NEP89 quenched the two films, and PET-MAD relaxed them, and then, with every mass set to 25 u, melted the middle of the stack at 5000 K, held it at 3200 K for 4.5 ps, cooled it to 1400 K in 9 ps and then to 100 K, and relaxed it. r²SCAN at 500 eV (PAW, Γ point, dipole correction) then relaxed it for up to 12 steps, towards 0.12 eV/Å. Atoms tagged 0 stayed where the potentials put them, and those tagged 2 moved as one body. The undoped stacks' and crystalline oxides' values were calculated beforehand in the DFT code, with the same PAW files. A threshold shift is the vacuum step of a blank, which is the same stack with a layer of HfO₂, less this stack's.", "check_against_measurements": "This method missed its check: for six elements, differences between mean shifts were 0.32 V off, where 0.25 was allowed and predicting no change gives 0.44. That supports a large change's direction, and not its size. The other quantities are unchecked. No measured shift was compared for Ba. Measured with Y alone, in other stacks: −0.14 V for 0.1 nm of its oxide, and −0.22 V for 0.7 nm (Zheng et al., IEEE Transactions on Electron Devices, 2022).", "limits": "There is no silicon channel, gate metal or fixed charge, and the layer was put at the interface by hand. The potentials have no explicit long-range electrostatics. PET-MAD's energies favour large dipoles more than r²SCAN's do, so it probably exaggerates differences between layers. The slab's free faces can set its gap. The melt's height is fixed by an assumed volume for each oxide, which the added thickness mostly repeats.", "note": "This is one small glass. Its step scatters from glass to glass by 0.6 to 1.2 V, depending on the layer, so only the mean of many is a prediction. A state's shares are as the DFT code divides it among the atoms, and another division would give other shares.", "zero_of_the_shifts": "The blank only adds HfO₂ to HfO₂, which should shift nothing, yet its vacuum step lies 0.26 ± 0.05 V from that of the stack with no layer, for an unknown cause. So the zero of these shifts is unsure by about that much, and those from the blank were mostly more negative than the measured ones.", "threshold_shift_of_all_cells_V": {"mean": -1.22, "standard_error": 0.086, "cells": 128, "mean_from_the_stack_with_no_layer": -0.955}, "r2SCAN": {"vacuum_step_hafnia_less_silica_eV": 1.788, "slab_gap_eV": 2.486, "highest_filled_state_shares": {"Si": 0.0, "O": 0.95, "Hf": 0.05, "Ba": 0.0, "Y": 0.0}, "lowest_empty_state_shares": {"Si": 0.29, "O": 0.7, "Hf": 0.0, "Ba": 0.01, "Y": 0.0}, "threshold_shift_V": -2.75, "largest_force_left_eV_per_angstrom": 0.064, "dopants": {"Ba": {"effective_coordination_number": 5.7, "oxygen_bond_angstrom": 2.684, "share_of_its_oxygens_on_Si": 0.5, "share_of_its_oxygens_on_Hf": 0.54}, "Y": {"effective_coordination_number": 5.26, "oxygen_bond_angstrom": 2.246, "share_of_its_oxygens_on_Si": 0.3, "share_of_its_oxygens_on_Hf": 0.7}}, "Si_O_Si_bridges": 42, "oxygens_on_one_Si": 11, "O_O_bonds": 0}, "structure_from_the_learned_potentials": {"cell_angstrom": [10.5, 10.5, 30.0], "elements": "Si O Si O O Si Si O Si O O O O Si O Si O O O O Si O Si O O Si Si Si O O O O Si O O Si O O O Si O O O Si O Si O O O O O O O Si Si O O O O O O O Si Si Si O Si O O Si O O Hf Hf Hf Hf Hf O O O Hf Hf O Hf Hf O O O O O O Hf O O O O O O Hf Hf O Hf O O O O O O Hf O O O Hf O Hf O Hf Hf O O O O O Hf O Hf O O O O O Hf Hf O Hf Hf O O O O O O O O O O Ba O O Y Ba O O O Ba Ba Ba Y O O Ba", "tags": "11110010100100000000010111100001010100101010001010110011000111111111001122212222211122112112121211111212111212122212112122121212122112212111212211111111111111111", "positions_angstrom": [[6.893, 4.735, 9.254], [3.899, 7.48, 14.276], [3.119, 1.205, 10.821], [3.004, 1.565, 12.321], [0.617, 8.298, 5.97], [5.634, 7.336, 8.65], [2.877, 8.436, 13.519], [6.863, 6.361, 9.1], [8.702, 9.038, 13.864], [8.092, 10.269, 8.046], [0.619, 5.64, 6.106], [5.09, 7.988, 10.048], [3.835, 1.949, 5.48], [0.667, 4.243, 6.936], [4.625, 6.351, 7.824], [8.202, 0.136, 6.452], [4.425, 3.103, 7.721], [7.179, 9.641, 5.64], [0.771, 4.534, 8.534], [8.822, 2.155, 8.68], [4.677, 1.736, 8.559], [5.375, 4.419, 9.694], [8.435, 2.931, 7.313], [2.643, 8.776, 9.708], [4.142, 4.466, 12.032], [0.34, 7.79, 11.728], [3.979, 4.31, 10.494], [1.352, 7.004, 6.566], [7.817, 1.752, 6.329], [5.42, 7.312, 5.478], [9.778, 3.491, 6.613], [8.054, 0.374, 10.563], [3.579, 0.453, 6.122], [3.809, 8.965, 12.192], [2.006, 3.444, 6.503], [3.973, 9.026, 10.596], [9.753, 10.49, 5.971], [1.272, 7.04, 8.199], [1.642, 7.709, 12.685], [5.799, 8.831, 6.044], [4.322, 0.131, 10.39], [2.869, 7.014, 6.017], [2.79, 5.241, 9.85], [7.788, 0.97, 9.094], [6.238, 1.427, 8.883], [0.658, 9.84, 6.468], [7.828, 4.188, 10.458], [2.009, 0.063, 5.913], [8.179, 4.605, 13.046], [0.725, 9.852, 8.076], [7.101, 2.179, 12.244], [9.292, 9.298, 15.351], [3.978, 0.544, 7.7], [3.627, 3.347, 6.325], [1.56, 6.637, 17.072], [1.745, 0.695, 10.108], [5.976, 8.555, 7.637], [4.214, 4.76, 5.726], [7.401, 4.099, 7.836], [9.561, 8.053, 12.743], [0.292, 9.096, 10.706], [3.787, 2.467, 9.93], [8.14, 3.536, 11.937], [1.328, 5.851, 9.371], [8.344, 1.124, 11.957], [2.334, 9.677, 14.411], [1.297, 9.702, 9.582], [7.159, 8.624, 13.864], [4.566, 9.791, 5.562], [4.319, 6.324, 6.222], [9.408, 2.393, 11.822], [0.502, 6.478, 10.669], [6.872, 4.375, 22.99], [9.459, 2.621, 24.089], [4.208, 9.624, 24.081], [2.676, 3.968, 19.368], [9.461, 9.621, 24.086], [8.312, 0.875, 24.514], [5.462, 6.122, 22.506], [2.741, 6.124, 22.701], [1.625, 4.374, 22.992], [7.181, 5.987, 20.233], [6.036, 3.201, 17.803], [9.84, 2.718, 20.405], [9.458, 6.12, 24.088], [5.503, 4.377, 24.465], [1.574, 7.779, 20.818], [1.242, 4.466, 20.874], [0.252, 7.876, 24.455], [4.47, 8.961, 19.716], [3.031, 0.816, 17.57], [1.625, 7.875, 22.985], [9.697, 0.796, 20.519], [8.311, 4.374, 24.516], [5.769, 0.638, 16.114], [0.252, 4.37, 24.462], [7.432, 9.247, 18.279], [10.159, 10.14, 18.108], [3.101, 7.496, 19.409], [3.391, 0.367, 19.467], [2.031, 9.365, 18.854], [6.874, 7.869, 22.986], [4.033, 2.469, 15.116], [2.738, 2.626, 22.705], [3.905, 2.48, 19.858], [2.898, 3.674, 17.443], [9.754, 7.893, 19.511], [0.214, 2.616, 22.506], [6.148, 2.531, 19.883], [7.993, 6.12, 22.695], [6.941, 7.886, 20.844], [5.459, 2.632, 22.505], [6.875, 0.874, 22.987], [2.738, 9.625, 22.693], [0.349, 9.76, 20.087], [5.501, 0.876, 24.454], [4.562, 2.021, 16.916], [6.414, 9.648, 19.952], [8.312, 7.867, 24.514], [6.467, 4.293, 20.887], [7.987, 2.626, 22.7], [3.062, 7.878, 24.512], [6.832, 0.859, 20.9], [4.209, 2.626, 24.091], [3.652, 5.668, 19.796], [1.622, 0.874, 22.987], [3.083, 7.232, 17.36], [3.062, 0.873, 24.512], [9.029, 5.171, 20.179], [0.21, 9.625, 22.501], [5.502, 7.875, 24.458], [9.181, 8.333, 17.539], [7.246, 4.985, 16.902], [3.061, 4.378, 24.522], [4.21, 6.125, 24.091], [0.197, 6.202, 20.379], [5.461, 9.62, 22.498], [0.55, 1.582, 15.944], [0.611, 7.918, 16.824], [5.403, 0.714, 18.907], [0.217, 6.12, 22.508], [8.263, 6.774, 16.81], [0.252, 0.869, 24.46], [7.984, 9.622, 22.704], [8.802, 0.095, 13.096], [1.847, 0.61, 20.77], [0.844, 1.261, 13.542], [1.233, 5.992, 18.594], [6.049, 5.505, 15.45], [1.365, 10.131, 16.692], [8.189, 1.284, 17.075], [0.664, 2.94, 18.95], [1.34, 5.489, 15.991], [6.44, 5.99, 18.487], [6.382, 6.363, 12.977], [5.147, 0.78, 13.71], [5.649, 8.173, 16.351], [0.541, 3.538, 16.868], [8.117, 2.67, 19.432], [8.849, 3.822, 16.642], [3.553, 4.878, 14.747]]}, "structure_after_r2SCAN": {"cell_angstrom": [10.5, 10.5, 30.0], "elements": "Si O Si O O Si Si O Si O O O O Si O Si O O O O Si O Si O O Si Si Si O O O O Si O O Si O O O Si O O O Si O Si O O O O O O O Si Si O O O O O O O Si Si Si O Si O O Si O O Hf Hf Hf Hf Hf O O O Hf Hf O Hf Hf O O O O O O Hf O O O O O O Hf Hf O Hf O O O O O O Hf O O O Hf O Hf O Hf Hf O O O O O Hf O Hf O O O O O Hf Hf O Hf Hf O O O O O O O O O O Ba O O Y Ba O O O Ba Ba Ba Y O O Ba", "tags": "11110010100100000000010111100001010100101010001010110011000111111111001122212222211122112112121211111212111212122212112122121212122112212111212211111111111111111", "positions_angstrom": [[6.903, 4.732, 9.264], [3.928, 7.139, 13.991], [3.145, 1.191, 10.831], [3.038, 1.541, 12.324], [0.617, 8.298, 5.97], [5.634, 7.336, 8.65], [2.871, 8.15, 13.397], [6.863, 6.361, 9.1], [8.578, 8.857, 13.705], [8.092, 10.269, 8.046], [0.619, 5.64, 6.106], [5.102, 7.984, 10.035], [3.835, 1.949, 5.48], [0.667, 4.243, 6.936], [4.625, 6.351, 7.824], [8.202, 0.136, 6.452], [4.425, 3.103, 7.721], [7.179, 9.641, 5.64], [0.771, 4.534, 8.534], [8.822, 2.155, 8.68], [4.677, 1.736, 8.559], [5.376, 4.41, 9.658], [8.435, 2.931, 7.313], [2.694, 8.781, 9.569], [4.12, 4.393, 11.972], [0.297, 7.679, 11.645], [3.972, 4.281, 10.441], [1.352, 7.004, 6.566], [7.817, 1.752, 6.329], [5.42, 7.312, 5.478], [9.778, 3.491, 6.613], [8.032, 0.345, 10.543], [3.579, 0.453, 6.122], [3.692, 8.9, 12.1], [2.006, 3.444, 6.503], [3.966, 9.013, 10.539], [9.753, 10.49, 5.971], [1.272, 7.04, 8.199], [1.602, 7.506, 12.559], [5.799, 8.831, 6.044], [4.343, 0.116, 10.374], [2.869, 7.014, 6.017], [2.802, 5.241, 9.798], [7.788, 0.97, 9.094], [6.238, 1.427, 8.883], [0.658, 9.84, 6.468], [7.836, 4.156, 10.44], [2.009, 0.063, 5.913], [8.323, 4.601, 12.984], [0.725, 9.852, 8.076], [7.124, 2.185, 12.214], [9.181, 8.992, 15.179], [3.978, 0.544, 7.7], [3.627, 3.347, 6.325], [1.47, 6.166, 16.718], [1.772, 0.661, 10.114], [5.976, 8.555, 7.637], [4.214, 4.76, 5.726], [7.401, 4.099, 7.836], [9.497, 7.97, 12.576], [0.349, 9.024, 10.662], [3.78, 2.446, 9.899], [8.216, 3.498, 11.921], [1.329, 5.836, 9.351], [8.324, 1.089, 11.946], [2.332, 9.326, 14.35], [1.331, 9.68, 9.561], [7.043, 8.457, 13.601], [4.566, 9.791, 5.562], [4.319, 6.324, 6.222], [9.437, 2.305, 11.78], [0.413, 6.394, 10.58], [6.935, 3.823, 22.647], [9.523, 2.07, 23.746], [4.272, 9.072, 23.739], [2.664, 3.43, 18.998], [9.525, 9.07, 23.743], [8.376, 0.323, 24.171], [5.526, 5.571, 22.163], [2.804, 5.572, 22.358], [1.689, 3.823, 22.65], [7.231, 5.448, 19.938], [6.071, 2.691, 17.536], [9.873, 2.212, 20.107], [9.522, 5.569, 23.745], [5.566, 3.826, 24.122], [1.604, 7.223, 20.482], [1.277, 3.916, 20.521], [0.316, 7.325, 24.112], [4.461, 8.384, 19.326], [3.034, 0.306, 17.25], [1.689, 7.323, 22.642], [9.758, 0.292, 20.251], [8.374, 3.823, 24.174], [5.732, 0.075, 15.901], [0.315, 3.818, 24.12], [7.398, 8.722, 18.025], [10.112, 9.633, 17.875], [3.063, 6.959, 19.033], [3.395, -0.171, 19.128], [2.013, 8.845, 18.537], [6.938, 7.318, 22.644], [4.34, 2.138, 14.886], [2.802, 2.075, 22.362], [3.916, 1.963, 19.443], [2.868, 3.162, 17.063], [9.741, 7.35, 19.254], [0.277, 2.065, 22.164], [6.186, 1.989, 19.621], [8.056, 5.569, 22.352], [6.978, 7.344, 20.523], [5.523, 2.081, 22.163], [6.939, 0.323, 22.644], [2.802, 9.073, 22.351], [0.364, 9.24, 19.835], [5.565, 0.324, 24.111], [4.594, 1.55, 16.698], [6.374, 9.097, 19.709], [8.376, 7.316, 24.171], [6.505, 3.756, 20.555], [8.051, 2.074, 22.357], [3.125, 7.326, 24.169], [6.892, 0.306, 20.576], [4.272, 2.074, 23.748], [3.633, 5.136, 19.373], [1.686, 0.322, 22.644], [3.015, 6.716, 16.964], [3.125, 0.321, 24.17], [9.068, 4.6, 19.859], [0.274, 9.074, 22.158], [5.566, 7.323, 24.115], [9.143, 7.841, 17.341], [7.251, 4.542, 16.58], [3.125, 3.826, 24.179], [4.274, 5.573, 23.748], [0.22, 5.65, 20.068], [5.525, 9.068, 22.156], [0.51, 1.123, 15.655], [0.545, 7.465, 16.502], [5.406, 0.17, 18.64], [0.281, 5.568, 22.165], [8.292, 6.289, 16.5], [0.316, 0.318, 24.118], [8.048, 9.07, 22.362], [8.669, -0.013, 13.05], [1.889, 0.083, 20.446], [0.86, 0.783, 13.344], [1.177, 5.489, 18.227], [6.02, 5.147, 15.193], [1.307, 9.672, 16.471], [8.188, 0.779, 16.831], [0.644, 2.432, 18.592], [1.223, 5.029, 15.628], [6.483, 5.484, 18.199], [6.285, 6.13, 12.873], [5.287, 0.401, 13.534], [5.589, 7.811, 16.221], [0.467, 3.093, 16.541], [8.146, 2.123, 19.142], [8.797, 3.313, 16.299], [3.558, 4.464, 14.666]]}, "run_times": ["melt and quench of 2 cells with the learned potential PET-MAD, 64 runs (161 atoms): 1,936 to 6,638 s each on 4 vCPUs (AMD EPYC, Intel Xeon).", "r²SCAN relaxation, 128 runs (161 atoms): 107 to 960 s each on 16 vCPUs (AMD EPYC, Intel Xeon).", "HSE06 single point, 4 runs (161 atoms): 423 to 945 s each on 16 vCPUs (AMD EPYC, Intel Xeon)."]}